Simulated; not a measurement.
{"formula": "Ca3Co2Cu2As4", "space_group": "P-3m1", "property": "orbital make-up of the electronic states", "method": {"name": "r²SCAN, with Löwdin's projections of the states", "program": "our DFT code", "known_error": "In our tests on 61 crystals, our DFT code and VASP agreed within 0.05 eV on a centre and 1 point on a share nine times in ten, but another choice of orbitals often changes a share by 10 to 60% of itself, and typically moves a centre by 0.1 eV, or by 0.3 for an early metal's d and 0.7 for a metal's p."}, "notes": ["Our DFT code projects the states on free atoms' orbitals, made orthogonal by Löwdin's method, and our own script averages over energy, so counts and shares are approximate.", "A shell's centre is the mean energy of the middle 80% of its filled states, over all its element's atoms, and its marks are the means around their 10% and 90% points. Its count includes its share of the bonds, so a formally empty shell has one too.", "Energies are from the Fermi level, and states are counted down to −12 eV, or −17 for As 4s and As 4p. A shell may have gaps between its marks, so its centre is a mean and needn't be a level. Weight in a distant band can pull a mark far out, and the centre too.", "Densities of states are of both spins, and are converged to about 5%, except beside narrow peaks and in dips. Those at the Fermi level are averaged over about 0.1 eV, so beside a steep edge they take in its tail.", "The rest of the states lies in shells that aren't named, such as most elements' outer s, or in no orbital, as between the atoms. Most metals' empty p shells aren't projected on, so their neighbours' counts and shares take in part of that weight.", "The empty d shell of Ca is projected on for the shares, and not for the counts.", "The d shell of Ca is wide enough to take in part of the neighbours' states, so its weight at the Fermi level can be too high.", "The remaining notes are on the crystal's structure and ground state.", "r²SCAN puts the magnetic metals Cr, Fe and Co too low in energy beside many of their compounds, so one that has been made can seem unstable, most of all where that element is among its competing phases.", "r²SCAN can give a metal moments that are too large, or that the real one lacks, and can choose the wrong order."], "structure": {"cell": {"a": 4.076, "c": 14.796}, "sites": [["Ca", "1a", 0, 0, 0], ["Ca", "2c", 0, 0, 0.2778], ["Co", "2d", "1/3", "2/3", 0.4415], ["Cu", "2d", "1/3", "2/3", 0.8595], ["As", "2d", "1/3", "2/3", 0.1362], ["As", "2d", "1/3", "2/3", 0.601]], "relaxed_in": "r²SCAN", "starting_structure": "a calculated one from the Alexandria database"}, "values": {"filled_shells": {"Co 3d": {"electrons_per_atom": 7.8, "centre_eV": -2.28, "lower_mark_eV": -4.1, "upper_mark_eV": -0.6}, "Cu 3d": {"electrons_per_atom": 9.8, "centre_eV": -3.2, "lower_mark_eV": -4.2, "upper_mark_eV": -2.0}, "As 4s": {"electrons_per_atom": 1.7, "centre_eV": -11.28, "lower_mark_eV": -11.9, "upper_mark_eV": -8.2}, "As 4p": {"electrons_per_atom": 4.5, "centre_eV": -3.15, "lower_mark_eV": -5.1, "upper_mark_eV": -1.0}}, "states_at_the_fermi_level_per_eV_per_atom": 0.32, "mean_states_per_eV_per_atom_in_ranges_from_the_fermi_level": {"−1.5 to 0 eV": 0.64, "−0.3 to 0 eV": 0.36, "0 to 0.3 eV": 0.25, "0 to 1.5 eV": 0.34}, "shares_at_the_fermi_level_percent": {"Co 3d": 39, "As 4p": 29, "Ca 3d": 18, "Cu 3d": 6, "As 4s": 1, "the rest": 8}, "states_at_the_fermi_level_per_eV_per_atom_of_its_element": {"Ca 3d": 0.21, "Co 3d": 0.69, "Cu 3d": 0.099, "As 4s": 0.01, "As 4p": 0.26}}, "ground_state": {"method": "r²SCAN", "program": "our DFT code", "energy_above_hull_meV_per_atom": 39, "magnetic_order": "antiferromagnetic"}, "notes_on_the_results": {"notes": ["Within 1.5 eV of the Fermi level the density of states, per eV and atom and averaged over about 0.1 eV, is highest (0.99) at −1.20 eV. Within 1.5 eV of the Fermi level it is lowest (0.20) at +0.35 eV."]}, "run_times": {"this_property": ["Our DFT code, r²SCAN single point with density of states, 2 runs (22 atoms, 405 k-points, 2,560-point k-mesh for the density of states, spin-polarised): 9.6 to 20 min each on 16 vCPUs.", "Of these, the runs added for the analysis of the shells (methods run: r²SCAN) used 2.6 vCPU-hours.", "Of these, the runs added for the analysis of the Fermi level (methods run: r²SCAN) used 5.3 vCPU-hours.", "A calculation may also rest on runs that weren't added for it."]}}